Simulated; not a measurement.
{"formula": "NbNiP", "space_group": "Pnma", "property": "dilute substitutional solute", "of": {"solute": "Ga"}, "method": {"name": "r²SCAN supercell, relaxed in a fixed cell and corrected for its strain", "program": "dft", "known_error": "In pure non-magnetic metals, plain r²SCAN missed 22 measured heats of solution by 0.13 eV on average and up to 0.5, 32 changes of volume by 0.6 Å³ and up to 3.8, with transition metals' the worst, and 18 bindings with a vacancy by 0.07 eV and up to 0.2, and all three heats at saturation were 0.3 to 0.7 eV too high; no compound was checked."}, "notes": ["One atom of Ga took the place of one of P or Nb or Ni in a supercell of 48 atoms that repeats every 9.3 Å, and the atoms were relaxed in the fixed cell. Each of three unlike sites was calculated."], "structure": {"cell": {"a": 6.115, "b": 3.577, "c": 7.057}, "sites": [["Nb", "4c", 0.0209, 0.25, 0.1667], ["Ni", "4c", 0.1508, 0.25, 0.5684], ["P", "4c", 0.2842, 0.25, 0.8791]], "relaxed_in": "r²SCAN", "starting_structure": "a calculated one from the Materials Project"}, "values": {"replaces": "P", "heat_of_solution_from_its_element_eV": -0.3, "chemical_potential_of_the_replaced_atom_for_that_heat_from_its_element_eV": -1.51, "heat_of_solution_at_saturation_eV": 0.38, "change_of_volume_Å3_per_solute_atom": 3.8}, "ground_state": {"method": "r²SCAN", "program": "dft", "energy_above_hull_meV_per_atom": 0, "magnetic_order": "none"}, "notes_on_the_results": {"notes": ["Its heat of solution on P is −0.30 eV, counted from α-Ga (space group Cmce), so dissolving it gives off heat. That is for the growth of the host that favours the solute most, with a chemical potential, counted from the element at 0 K, of −1.51 eV for P, in equilibrium with solid Nb₅Ni₄P₄ from the Materials Project and solid NbNi₄P₂ from Alexandria. The heat would be 1.77 eV on Nb and 2.31 eV on Ni, in the growth that favours each. So those differences needn't be site preferences. The Ga prefers the site of P to that of Nb by 2.61 eV where the host is grown poorest in P, the site of P to that of Nb by 1.14 eV where it is poorest in Nb, and the site of P to that of Ni by 2.21 eV where it is poorest in Ni. At saturation the heat on P is 0.38 eV, with chemical potentials, counted from the elements at 0 K, of −0.52 eV for Ga and −1.36 eV for P, in equilibrium with solid Nb₅Ni₄P₄ from the Materials Project and solid NiGa (structure by analogy). That heat depends on how stable solid NiGa really is, for which only a predicted structure was used. The higher the heat at saturation, the less dissolves.", "With the Ga on P, relaxing moves the nearest atoms: 4 Ni by 0.10 Å outwards on average; 5 Nb by 0.04 Å outwards on average. The Ga ends 0.04 Å off the site, and as nearest neighbours has 4 Ni at 2.35 to 2.44 Å and 5 Nb at 2.66 Å. By the cell's stress and the host's bulk modulus, each atom of Ga would swell the crystal by 3.8 Å³, or 29% of a mean atom's volume. For the fixed cell's strain, 0.01 eV has been taken off its energy there. This state has no moments, and no run started with one on the solute.", "On Nb the Ga would change the volume by +1.5 Å³, and has 5 P at 2.55 to 2.75 Å, 6 Ni at 2.59 to 2.98 Å and 2 Nb at 2.91 Å. On Ni it would change the volume by +5.0 Å³, and has 4 P at 2.41 to 2.51 Å, 2 Ni at 2.67 Å and 5 Nb at 2.74 to 2.81 Å.", "No site between the atoms was calculated. Each cell was relaxed again after the Ga had been pushed 0.3 Å off its place, so that no symmetry could hold it. That gained no more than 0.02 eV. A lower form may still have been missed. Zero-point motion and the entropy of vibrations are left out."]}, "run_times": {"this_property": ["Choice of a supercell: 2 s on 16 vCPUs (AMD EPYC).", "r²SCAN single point, 9 runs: from 8 s (12 atoms, 864 k-points) to 2.0 min (48 atoms, 6×6×6 k-mesh) on 16 vCPUs (AMD EPYC), summing to 8.9 min.", "r²SCAN relaxation in a fixed cell, 9 runs (48 atoms, 3×3×3 k-mesh): from 29 s (5 steps) to 63 s (6 steps) on 16 vCPUs, summing to 6.2 min.", "Together these used 4.0 vCPU-hours.", "Its runs, timed or not, include those on the perfect crystal, but not any shared ones behind its elements' energies and its competing phases."]}}